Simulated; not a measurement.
{"formula": "Fe2RhPt", "space_group": "P4/mmm", "property": "surface energy and work function", "of": {"face": "(1 0 0)", "terminations": ["FeRh, with FePt at 1.97 Å beneath it as cut", "FePt, with FeRh at 1.97 Å beneath it as cut"]}, "method": {"name": "r²SCAN on a slab", "program": "dft", "known_error": "In our r²SCAN tests on four faces of Fe and Ni, work functions were 0.25 to 1.0 eV too low, and Fe's mean surface energy matched measurement; other magnets' are untested."}, "notes": ["The slab was started in the crystal's magnetic order, and no other was tried at the face.", "The surface stress is rough: in our test on one face of a metal, it went from 0.8 to 1.9 N/m with the mesh and the thickness.", "The moments are sizes, for each element's outermost atoms, however deep those lie. Each is within a sphere whose radius is about 0.4 of its atom's shortest bond, so a change in that bond at the face changes the value by that alone.", "The cut breaks 14.6 Fe–Fe (2.79 Å), 14.6 Fe–Pt (2.63 Å), 14.6 Fe–Rh (2.63 Å) and 14.6 Rh–Pt (2.79 Å) bonds per nm², for the two new faces together.", "The slab's two sides differ, so its energy and stress are their means, and any pair of numbers is in the order of the terminations.", "The slab is bare and stoichiometric. A learned potential (PET-OMat) chose its cut and starting positions, from which r²SCAN relaxed it, with its middle held. A reconstruction may have been missed, and no other thickness was tried.", "The values leave out spin–orbit coupling.", "The remaining notes are on the crystal's structure and ground state.", "r²SCAN puts the magnetic metals Cr, Fe and Co too low in energy beside many of their compounds, so one that has been made can seem unstable, most of all where that element is among its competing phases.", "r²SCAN can give a metal moments that are too large, or that the real one lacks, and can choose the wrong order."], "structure": {"cell": {"a": 3.95, "c": 3.47}, "sites": [["Fe", "2e", 0, 0.5, 0.5], ["Rh", "1a", 0, 0, 0], ["Pt", "1c", 0.5, 0.5, 0]], "relaxed_in": "r²SCAN", "starting_structure": "a calculated one from the Alexandria database", "slab": {"atoms": 24, "thickness_A": 11.8, "surface_cell": {"a": 3.95, "b": 6.94, "gamma": 90.0}}}, "values": {"mean_surface_energy_J_per_m2": 2.54, "work_function_eV": [4.56, 4.75], "mean_tensile_surface_stress_averaged_over_directions_N_per_m": 2.8, "outer_atoms_move_out_from_slab_middle_A": [{"Fe": 0.03, "Rh": -0.05}, {"Fe": 0.04, "Pt": -0.06}], "moment_within_spheres_of_topmost_atoms_μB": [{"Fe": 3.5}, {"Fe": 3.46}], "their_moment_within_spheres_in_the_crystal_μB": [{"Fe": 3.35}, {"Fe": 3.35}]}, "ground_state": {"method": "r²SCAN", "program": "dft", "energy_above_hull_meV_per_atom": 13, "magnetic_order": "antiferromagnetic"}, "run_times": {"this_property": ["The learned potential PET-OMat, first guess at the structure, which DFT may not use (8 atoms): 8 s on 4 vCPUs (Intel Xeon).", "The learned potential PET-OMat, screening and relaxations of candidate slabs, 3 runs (at most 96 atoms): from 29 s (1 face) to 2.6 min (13 faces) on 16 vCPUs (AMD EPYC), summing to 3.6 min.", "r²SCAN relaxation in a fixed cell, 3 runs (spin-polarised, cell with vacuum): from 46 s (24 atoms, 60 k-points, 4 steps) to 3.5 min (40 atoms, 35 k-points, 6 steps) on 16 vCPUs, summing to 5.7 min.", "r²SCAN single point, 6 runs (spin-polarised): from 15 s (8 atoms, 1,904 k-points) to 3.0 min (40 atoms, 70 k-points, cell with vacuum) on 16 vCPUs, summing to 5.7 min.", "Together these used 4.0 vCPU-hours.", "These runs were for 3 cuts of its faces together."]}}